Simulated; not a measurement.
{"formula": "Ca2Ni3GaGe4", "space_group": "P-4m2", "property": "plasma frequency and Fermi velocity", "method": {"name": "r²SCAN", "program": "The DFT code and BoltzTraP2 26.3.1", "known_error": "In our tests on 28 metals, its plasma frequencies missed the measured ones by 13% in the median and were mostly too high, most of all in the magnets Fe and FeSn, at 1.7 and 2.6 times the measured."}, "notes": ["BoltzTraP2 interpolated the bands from 315 irreducible k-points. The sums over the Fermi surface are at 300 K, without spin–orbit coupling. The plasma frequency is Drude's, unscreened. All electrons are taken to have one mean free path λ, which isn't calculated. Correlations that make electrons heavier are left out."], "values": {"plasma_frequency_eV": 4.88, "rms_fermi_velocity_1e5_m_per_s": 6.27, "resistivity_times_mean_free_path_1e-16_ohm_m2": 13.2, "lowest_plasma_frequency_eV": 3.92, "highest_plasma_frequency_eV": 5.3, "resistivity_times_mean_free_path_along_best_axis_1e-16_ohm_m2": 11.4, "resistivity_times_mean_free_path_along_worst_axis_1e-16_ohm_m2": 19.5}, "structure": {"cell": {"a": 4.068, "c": 10.109}, "sites": [["Ca", "2g", 0, 0.5, 0.2574], ["Ni", "1a", 0, 0, 0], ["Ni", "2g", 0, 0.5, 0.6212], ["Ga", "1b", 0.5, 0.5, 0], ["Ge", "1c", 0.5, 0.5, 0.5], ["Ge", "1d", 0, 0, 0.5], ["Ge", "2g", 0, 0.5, 0.8532]], "relaxed_in": "r²SCAN", "starting_structure": "a calculated one from the Alexandria database"}, "ground_state": {"method": "r²SCAN", "program": "dft", "energy_above_hull_meV_per_atom": 36, "magnetic_order": "none"}, "notes_on_the_results": {"notes": ["The plasma frequency is 5.30 eV in the ab plane and 3.92 along c, with a root mean square of 4.88. On their own k-mesh, these sums have 0.39 states per eV and atom at the Fermi level.", "The resistivity times λ is 11.4 × 10⁻¹⁶ Ω m² in the ab plane and 19.5 along c, with a harmonic mean of 13.2."]}, "run_times": {"this_property": ["r²SCAN single point with band energies (10 atoms, 256 k-points, bands at 56 k-points): 26 s on 4 vCPUs (AMD EPYC).", "r²SCAN single point with band energies, 4 runs (10 atoms, 256 k-points): from 15 s (bands at 135 k-points) to 27 s (bands at 320 k-points) on 16 vCPUs (AMD EPYC), summing to 85 s.", "BoltzTraP2, band interpolation and Boltzmann transport, 3 runs (10 atoms, 6 bands): from 5 s (56 irreducible k-points) to 6 s (315 irreducible k-points) on 4 vCPUs (AMD EPYC), summing to 17 s.", "Together these used 26 vCPU-minutes."]}}